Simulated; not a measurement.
{"formula": "RbNa2ScCl6", "space_group": "C2", "property": "relaxed structure and formation energy", "method": {"name": "r²SCAN+rVV10", "program": "dft"}, "notes": ["A learned potential took the relaxation's first steps, and DFT finished it. No distortion of lower symmetry was looked for, except any that an order of spins or orbitals brings, so the crystal may be unstable against one.", "The hull is built from a list of measured and predicted phases of these elements, in the same method. Most of those were relaxed by a learned potential and then loosely by DFT, which in a few left the potential's cell as it was.", "In our tests the cohesive energies of 22 transition metals missed by 0.4 eV per atom on average, and a compound carries its elements' errors in proportion.", "A label such as Na1 counts that element's sites, in the structure's order.", "The formation energy is relative to bcc Rb, bcc Na, hcp Sc (ferromagnetic in r²SCAN+rVV10, unlike the real metal; the moments lower that metal by about 40 meV per Sc atom) and Cl₂ molecules.", "Our list of phases has no other structure of this formula, so none was compared.", "The gap of a halide in r²SCAN+rVV10 is typically 25 to 35% too narrow, by our tests."], "values": {"formation_energy_eV_per_atom": -2.334, "energy_above_hull_meV_per_atom": 27, "cohesive_energy_eV_per_atom": 3.85, "band_gap_eV": 4.68, "gap_is_direct": true, "least_direct_gap_eV": 4.68, "density_g_per_cm3": 2.15, "volume_Å3_per_atom": 30.05, "magnetic_order": "none", "dimensions_of_bonding": 3, "is_polar": true, "nearest_neighbours_Å": {"Sc–Cl": 2.5, "Na–Cl": 2.75, "Rb–Cl": 3.28}, "neighbours": {"Rb": "6 Cl at 3.28 Å", "Na1 and Na2": "6 Cl at 2.75 to 2.77 Å [NaCl₆ octahedron, angles 79 to 96°]", "Sc": "6 Cl at 2.50 Å [ScCl₆ octahedron]", "Cl1, Cl2 and Cl3": "1 Sc at 2.50 Å, 2 Na at 2.75 to 2.77 Å and 1 Rb at 3.28 Å"}, "shortest_distances_of_other_pairs_Å": {"Na–Na": 3.86, "Na–Sc": 3.88}, "lowest_mixture_of_other_formulas": [{"formula": "Na3ScCl6", "space_group": "P2_1/c", "share_of_atoms": 0.5, "formation_energy_eV_per_atom": -2.299, "structure_is_from": "the Materials Project"}, {"formula": "Rb2NaScCl6", "space_group": "Fm-3m", "share_of_atoms": 0.5, "formation_energy_eV_per_atom": -2.423, "structure_is_from": "the Materials Project"}], "energy_above_that_mixture_meV_per_atom": 27}, "structure": {"cell": {"a": 6.759, "b": 11.642, "c": 8.008, "beta": 107.47}, "sites": [["Rb", "2a", 0, 0, 0], ["Na", "2b", 0, 0.1544, 0.5], ["Na", "2b", 0, 0.4858, 0.5], ["Sc", "2b", 0, 0.8192, 0.5], ["Cl", "4c", 0.2185, 0.9712, 0.6883], ["Cl", "4c", 0.2194, 0.6673, 0.6881], ["Cl", "4c", 0.2349, 0.8197, 0.311]], "relaxed_in": "r²SCAN+rVV10", "before_relaxation": {"source": "a calculated one, made by putting other elements into a structure from the Materials Project or the Crystallography Open Database and relaxing it with the learned potential PET-OMat", "space_group": "C2", "cell": {"a": 6.946, "b": 11.971, "c": 8.179, "beta": 107.58}, "sites": [["Rb", "2a", 0, 0, 0], ["Na", "2b", 0, 0.1572, 0.5], ["Na", "2b", 0, 0.4883, 0.5], ["Sc", "2b", 0, 0.8213, 0.5], ["Cl", "4c", 0.2119, 0.9709, 0.6856], ["Cl", "4c", 0.2162, 0.6714, 0.6843], ["Cl", "4c", 0.2323, 0.8233, 0.3157]]}}, "notes_on_the_results": {"notes": ["Through its 6 Cl, each Na shares edges with 3 Na and 3 Sc. Through its 6 Cl, Sc shares edges with 6 Na. That count leaves out Rb.", "No moments survive from a start with parallel spins.", "The band gap is direct, at the zone-boundary point k = (0, 1, 0). Here k is in the reciprocal axes of the conventional cell."], "on_the_method": {"known_error": "On compounds with a large volume per atom in our tests, it missed measured formation enthalpies by 0.06 eV per atom and volumes by 1.7% on average. Its competing phases and elements may have used any of our builds. Put on one zero, their energies agreed within 0.13 meV per atom in nine of ten, but about one magnetic run in fifty ended in another state."}}, "run_times": {"relaxation_and_ground_state": ["The learned potential PET-MAD, first guess at the structure, which DFT may not use (10 atoms): 10 s on 4 vCPUs (Intel Xeon).", "r²SCAN+rVV10 single point (10 atoms, 32 k-points, spin-polarised): 27 s on 4 vCPUs (Intel Xeon).", "r²SCAN+rVV10 single point (10 atoms, 180 k-points): 9 s on 16 vCPUs (AMD EPYC).", "r²SCAN+rVV10 relaxation (10 atoms, 32 k-points, 5 steps): 14 s on 16 vCPUs (Intel Xeon).", "r²SCAN+rVV10 single point with band energies (10 atoms, 32 k-points, bands at 76 k-points): 10 s on 16 vCPUs (AMD EPYC).", "r²SCAN+rVV10 single point with band energies (10 atoms, 32 k-points, bands at 40 k-points): 16 s on 4 vCPUs (AMD EPYC).", "Together these used 12 vCPU-minutes."]}}